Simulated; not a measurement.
{"formula": "WSe2", "space_group": "R3m", "property": "refractive index and optical absorption", "method": {"name": "r²SCAN with spin–orbit coupling, by independent particles, with the shift that would give HSE06's gap without the coupling, and without excitons, local fields or phonons", "program": "dft", "known_error": "In our tests it missed 15 measured gaps of compounds of Tl, Pb or Bi by 0.4 eV on average, mostly too low, and eight refractive indices were 4% too high."}, "notes": ["Each transition is smeared by 0.1 eV, which limits how well an onset is placed.", "Local fields would lower the index and the absorption most for light polarised perpendicular to its layers. In our tests on four layered semiconductors, that index less the one within the layers was 0.2 to 0.6 too high, so a large birefringence may be half the real one, and a small one many times too small or of the wrong sign.", "The onsets share the error of HSE06's gap. In our tests on 150 semiconductors to which it gave 1 to 4 eV, HSE06 missed the measured gap by 0.3 eV on average, and was up to about 1 eV too narrow in ionic ones.", "The remaining notes are on the crystal's structure and ground state.", "The gap in r²SCAN+rVV10 is typically 20 to 30% too narrow, by our tests.", "With spin–orbit coupling a gap in r²SCAN+rVV10 is usually too narrow, so it needn't be nearer the real one than the gap without."], "caution": "Some of these results are doubtful; see the notes after them.", "values": {"refractive_index_at_long_wavelengths": 3.45, "electronic_permittivity": 11.9, "refractive_index_at_589_nm": 4.09, "refractive_index_at_589_nm_by_polarisation": {"across c": 4.45, "along c": 3.24}, "birefringence_at_long_wavelengths": 0.691, "birefringence_at_589_nm": 1.214, "abbe_number": null, "onset_of_direct_absorption_at_1_per_μm_eV": 1.73, "onset_above_band_gap_eV": 0.35, "onset_of_direct_absorption_at_10_per_μm_eV": 2.2, "direct_absorption_at_589_nm_per_μm": 5.4, "efficiency_of_an_ideal_solar_cell_0.5_μm_thick_by_direct_absorption_percent": 21.3}, "measured": ["Measured on WSe2 (P63/mmc): refractive index 4.5 (at 589 nm, only one index listed).", "Measured on WSe2 (2H, P63/mmc): refractive index 4.35 (single crystal, in the basal plane, 298 K, long-wavelength limit, interference fringes).", "Measured on WSe2 (P63/mmc): refractive index 4.5.", "Measured on WSe2 (P63/mmc): refractive index 3.99 (at 1550 nm, in the basal plane, spectroscopic ellipsometry).", "Measured on WSe2 (layered, uniaxial, P63/mmc): size of the birefringence 1.34 (at 1550 nm, optically negative, spectroscopic ellipsometry)."], "structure": {"cell": {"a": 3.302, "c": 19.743}, "sites": [["W", "3a", 0, 0, 0], ["Se", "3a", 0, 0, 0.2491], ["Se", "3a", 0, 0, 0.4177]], "relaxed_in": "r²SCAN+rVV10", "starting_structure": "a calculated one from the Alexandria database"}, "ground_state": {"method": "r²SCAN+rVV10", "program": "dft", "energy_above_hull_meV_per_atom": 0, "magnetic_order": "none"}, "notes_on_the_results": {"notes": ["Every transition is moved up by 0.33 eV, which without the coupling would make the least direct gap 2.03 eV, as in HSE06. The coupling narrows r²SCAN's least direct gap by 0.29 eV, to 1.40 eV, which the shift makes 1.73 eV. It narrows r²SCAN's band gap by 0.15 eV, and the same change turns the 1.54 eV in HSE06 into 1.39 eV.", "Some polarisation reaches 1 per μm at 1.73 eV, and at 2.48 eV all of them do, a spread of 0.74 eV. By axis, it is first reached at 1.73 eV across c and 2.48 eV along c.", "Up to 9 eV, the mean ε₂, smoothed, has peaks of 15 at 3.2 eV and 13 at 5.6 eV.", "Light of 589 nm lies above the direct gap, so the index there is the real part of a complex one, which we haven't tested and which can change fast with the wavelength. The mean index rises by 0.1709 from 656 to 486 nm, for an Abbe number of 18.1, which doesn't count, since the crystal absorbs at or near those wavelengths.", "Sunlight (AM1.5G) offers 33.4 mA/cm² above the band gap of 1.39 eV, of which a film 500 nm thick on a mirror, with no reflection at its front, absorbs 21.5. With only the radiative loss of a perfect absorber with that gap, a film's efficiency would be 21.3%. That counts only direct absorption. With so indirect a gap a real film also absorbs with a phonon's help, as silicon does, and could be far more efficient.", "Without the coupling, by the same functional and shift, absorption would reach 1 per μm at 2.03 eV, which is 0.49 eV above its band gap of 1.54 eV; the spread between polarisations would be 0.71 eV; at 589 nm the absorption would be 13 per μm and the index 4.26; a film's efficiency would be 15.8%."]}, "run_times": {"this_property": ["r²SCAN single point, 2 runs (3 atoms): 2 s (196 k-points) and 5 s (722 k-points) on 4 vCPUs (AMD EPYC).", "r²SCAN single point with band energies, 3 runs (3 atoms, 196 k-points): from 3 s (bands at 15 k-points) to 5 s (bands at 112 k-points) on 4 vCPUs (AMD EPYC), summing to 12 s.", "HSE06 single point with band energies (3 atoms, 256 k-points, bands at 4 k-points): 50 s on 16 vCPUs (AMD EPYC).", "r²SCAN+SOC single point with band energies (3 atoms, 196 k-points, with a search for the band edges): 29 s on 4 vCPUs (AMD EPYC).", "r²SCAN+SOC single point with independent-particle optics (3 atoms, 256 k-points, 16,384-point k-mesh for the optics, 36 empty bands): 4.0 min on 16 vCPUs (AMD EPYC).", "r²SCAN single point with independent-particle optics (3 atoms, 256 k-points, 16,384-point k-mesh for the optics, 18 empty bands): 36 s on 16 vCPUs (AMD EPYC).", "r²SCAN single point with independent-particle optics (3 atoms, 338 k-points, 18 empty bands): 2.6 min on 4 vCPUs (AMD EPYC).", "Together these used 1.7 vCPU-hours."]}}